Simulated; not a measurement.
{"formula": "Sr6MnO8", "space_group": "Fm-3m", "property": "dielectric response", "method": {"name": "r²SCAN+U (U = 1.7 eV on Mn) finite displacements for the vibrations and the Born charges, by forces and Berry phases, and HSE06 perturbation theory for the electronic permittivity, at 0 K, in its magnetic order and averaged over that order's domains", "program": "dft", "known_error": "In our tests of this method on magnetic insulators in which HSE06 gave a value, most of them with a U, the electronic permittivity was typically 5% from the measured one (12 crystals, whose mean errors reached 10%), and the static one typically 7% (15, many measured at room temperature, whose mean errors reached 21%)."}, "notes": ["Perturbation theory here doesn't take r²SCAN with spin, so the electronic permittivity is HSE06's, on the same structure.", "The indices and the reflectance, at normal incidence, hold well below the gap and above the vibrations, and the polarisability is by Clausius and Mossotti's relation.", "Tensors have x along a and y in the plane of a and b, and a Born tensor is that of the atom at its site's listed position, with a row for each direction of the field. An element's sites are numbered in the structure's order.", "The listed frequencies are harmonic, at Γ and transverse, with each degenerate set given once. Stability away from Γ wasn't calculated.", "The remaining notes are on the crystal's structure and ground state.", "In our tests on oxides, the gap in r²SCAN with a U missed measured ones by 0.5 eV on average, and was about as often too wide as too narrow.", "r²SCAN+U can choose the wrong magnetic order, or give one to a crystal that really has none."], "values": {"static_permittivity": 14.3, "electronic_permittivity": 3.55, "ionic_permittivity": 10.7, "refractive_index": 1.88, "principal_refractive_indices": [1.883, 1.883, 1.883], "birefringence": 0.0, "reflectance_below_the_gap": 0.094, "electronic_polarisability_Å3_per_formula_unit": 27.4, "static_permittivity_tensor": [[14.3, 0, 0], [0, 14.3, 0], [0, 0, 14.3]], "electronic_permittivity_tensor": [[3.55, 0, 0], [0, 3.55, 0], [0, 0, 3.55]], "born_charges_e": [{"site": "Sr", "mean": 2.45, "tensor": [[2.54, 0, 0], [0, 2.41, 1.05], [0, 1.05, 2.41]]}, {"site": "Mn", "mean": 3.22}, {"site": "O1", "mean": -2.38}, {"site": "O2", "mean": -2.19, "tensor": [[-2.87, 0, 0], [0, -1.85, 0], [0, 0, -1.85]]}], "infrared_active_frequencies_cm-1": [156, 168, 210, 301, 321, 412], "permittivity_that_each_adds": [0.0, 3.08, 4.27, 0.86, 2.03, 0.46], "other_optical_frequencies_cm-1": [76, 111, 138, 258, 300, 319, 320, 354, 476, 477], "highest_polar_longitudinal_frequency_cm-1": 525}, "structure": {"cell": {"a": 9.996}, "sites": [["Sr", "24d", 0, 0.25, 0.25], ["Mn", "4a", 0, 0, 0], ["O", "8c", 0.25, 0.25, 0.25], ["O", "24e", 0.201, 0, 0]], "relaxed_in": "r²SCAN+U (U = 1.7 eV on Mn)", "starting_structure": "a guess, made by putting other elements into another crystal's structure, and relaxing or resizing it with learned potentials"}, "ground_state": {"method": "r²SCAN+U", "program": "dft", "energy_above_hull_meV_per_atom": 98, "magnetic_order": "antiferromagnetic"}, "notes_on_the_results": {"notes": ["Of the 10.7 that the ions add to the mean permittivity, 4.27 comes from the vibration at 210 cm⁻¹ (kinetic energy 63% Sr and 30% O), 3.08 from that at 168 cm⁻¹ (70% Sr and 27% O) and 2.03 from that at 321 cm⁻¹ (62% O and 29% Mn). The polar vibrations' mean frequency, weighted by what each adds and taken over inverse squares, is 212 cm⁻¹.", "The lowest optical vibration's kinetic energy is 99% Sr, and the highest one's 100% O.", "The structure's symmetry forbids piezoelectricity.", "For comparison, the crystal was relaxed again and calculated wholly in PBEsol, with a U of 3.9 eV on Mn. Its volume there is 1.7% smaller. Its gap on the k-mesh is then 1.78 eV. That gives a mean electronic permittivity of 4.06 and a static one of 15.1, with the lowest vibration at 73 cm⁻¹. That relaxation, and any run in PBEsol with phonons or Berry phases, count in this record's times, but not in its values.", "The remaining notes are on the crystal's structure and ground state.", "The spins lie 7.1 Å or more apart and hardly couple, so they would be paramagnetic at all but the lowest temperatures."]}, "run_times": {"this_property": ["r²SCAN+U finite-difference Γ-point phonons with their ground state (30 atoms, 36 k-points, spin-polarised): 3.4 min on 16 vCPUs (Intel Xeon).", "r²SCAN+U single point with Berry-phase polarisation, 15 runs (30 atoms, 48 k-points, spin-polarised): 13 to 74 s each on 16 vCPUs (Intel Xeon), summing to 10 min.", "HSE06 single point (30 atoms, 8 k-points, spin-polarised): 37 s on 16 vCPUs (Intel Xeon).", "HSE06 DFPT permittivity and Born charges with their ground state (30 atoms, 8 k-points, spin-polarised): 12 min on 32 vCPUs (Intel Xeon).", "PBEsol+U single point (30 atoms, 36 k-points, spin-polarised): 31 s on 4 vCPUs (Intel Xeon).", "PBEsol+U single point (30 atoms, 96 k-points, spin-polarised): 14 s on 16 vCPUs (Intel Xeon).", "PBEsol+U relaxation (30 atoms, 36 k-points, spin-polarised, 5 steps): 16 s on 16 vCPUs (Intel Xeon).", "PBEsol+U single point with band energies, 2 runs (30 atoms, 96 k-points, spin-polarised): 11 s (bands at 6 k-points) and 3.5 min (bands at 33 k-points) on 16 vCPUs (Intel Xeon).", "PBEsol+U DFPT Γ-point phonons, permittivity and Born charges with their ground state (30 atoms, 36 k-points, further k-points of its own for the field's response, spin-polarised): 4.5 min on 16 vCPUs (Intel Xeon).", "Together these used 12 vCPU-hours."]}}